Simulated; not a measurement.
{"formula": "Y6Zn23P", "space_group": "Fm-3m", "property": "orbital make-up of the electronic states", "method": {"name": "r²SCAN, with Löwdin's projections of the states", "program": "our DFT code", "known_error": "In our tests on 61 crystals, our DFT code and VASP agreed within 0.05 eV on a centre and 1 point on a share nine times in ten, but another choice of orbitals often changes a share by 10 to 60% of itself, and typically moves a centre by 0.1 eV, or by 0.3 for an early metal's d and 0.7 for a metal's p."}, "notes": ["Our DFT code projects the states on free atoms' orbitals, made orthogonal by Löwdin's method, and our own script averages over energy, so counts and shares are approximate.", "A shell's centre is the mean energy of the middle 80% of its filled states, over all its element's atoms, and its marks are the means around their 10% and 90% points. Its count includes its share of the bonds, so a formally empty shell has one too.", "In our tests against measurement (in arXiv:1505.05245 and arXiv:2007.11150), r²SCAN put the d states of Zn and Cd 1.6 to 3.2 eV too high.", "Energies are from the Fermi level, and states are counted down to −17 eV. A shell may have gaps between its marks, so its centre is a mean and needn't be a level. Weight in a distant band can pull a mark far out, and the centre too.", "Densities of states are of both spins, and are converged to about 5%, except beside narrow peaks and in dips. Those at the Fermi level are averaged over about 0.1 eV, so beside a steep edge they take in its tail.", "The d shell of Y is wide enough to take in part of the neighbours' states, so its weight in the filled states and at the Fermi level can be too high."], "caution": "Some of these results are doubtful; see the notes after them.", "structure": {"cell": {"a": 12.655}, "sites": [["Y", "24e", 0.2864, 0, 0], ["Zn", "4a", 0, 0, 0], ["Zn", "24d", 0, 0.25, 0.25], ["Zn", "32f", 0.1254, 0.1254, 0.1254], ["Zn", "32f", 0.3276, 0.3276, 0.3276], ["P", "4b", 0.5, 0.5, 0.5]], "relaxed_in": "r²SCAN", "starting_structure": "a guess, made by putting other elements into another crystal's structure, and relaxing or resizing it with learned potentials"}, "values": {"filled_shells": {"Y 4d": {"electrons_per_atom": 2.9, "centre_eV": -2.24, "lower_mark_eV": null, "upper_mark_eV": -0.3}, "Zn 3d": {"electrons_per_atom": 10.0, "centre_eV": -7.61, "lower_mark_eV": -8.2, "upper_mark_eV": -7.1}, "P 3p": {"electrons_per_atom": 3.9, "centre_eV": -3.06, "lower_mark_eV": -4.1, "upper_mark_eV": -1.8}}, "states_at_the_fermi_level_per_eV_per_atom": 0.32, "mean_states_per_eV_per_atom_in_ranges_from_the_fermi_level": {"−1.5 to 0 eV": 0.38, "−0.3 to 0 eV": 0.35, "0 to 0.3 eV": 0.27, "0 to 1.5 eV": 0.29}, "shares_at_the_fermi_level_percent": {"Y 4d": 47, "Zn 3d": 2, "P 3p": 1, "the rest": 51}, "states_at_the_fermi_level_per_eV_per_atom_of_its_element": {"Y 4d": 0.74, "Zn 3d": 0.008, "P 3p": 0.055}}, "ground_state": {"method": "r²SCAN", "program": "our DFT code", "energy_above_hull_meV_per_atom": 0, "magnetic_order": "none"}, "notes_on_the_results": {"notes": ["Part of Y 4d lies far down, among the s bands, which pull its lower mark down to −6.5 eV, so that isn't given as a value.", "Within 1.5 eV of the Fermi level the density of states, per eV and atom and averaged over about 0.1 eV, is highest (0.52) at −0.90 eV. It stays above half of that from −2.48 to +0.18 eV, which reaches beyond those 1.5 eV. Within 1.5 eV of the Fermi level it is lowest (0.22) at +0.95 eV.", "The rest of the states lies in shells that aren't named, such as most elements' outer s, or in no orbital, as between the atoms. At the Fermi level it is so large that the named shells are a poor description. Most metals' empty p shells aren't projected on, so their neighbours' counts and shares take in part of that weight."]}, "run_times": {"this_property": ["Our DFT code, r²SCAN single point with density of states (30 atoms, 5×5×5 k-mesh, 9×9×9 k-mesh for the density of states): 48 s on 16 vCPUs (Intel Xeon)."]}}